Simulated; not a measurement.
{"formula": "CuZnAuO4", "space_group": "Imma", "property": "relaxed structure and formation energy", "method": {"name": "r²SCAN+U (U = 3 eV on Cu)", "program": "our DFT code", "known_error": "On oxides, oxysalts and halides of mono- and divalent Cu in our tests, each left out of the fit of its elements' energies, it missed measured formation enthalpies by 0.02 eV per atom on average. Its competing phases and elements may have used any of our builds. Put on one zero, their energies agreed within 0.13 meV per atom in nine of ten, but about one magnetic run in fifty ended in another state."}, "notes": ["A learned potential took the relaxation's first steps, and DFT finished it. No distortion of lower symmetry was looked for, except any that an order of spins or orbitals brings, so the crystal may be unstable against one.", "The values with spin–orbit coupling rest on a further run, with no atom moved. All the others leave it out. In our tests on six compounds, our DFT code and VASP differed by 0.01 eV per atom on average in the coupling's effect on the formation energy.", "The hull is built from a list of measured and predicted phases of these elements, in the same method. Most of those were relaxed by a learned potential and then loosely by DFT, which in a few left the potential's cell as it was.", "The energies of the metals with a U, and of O₂, F₂ and Cl₂, each have a shift that is fitted to measured formation enthalpies.", "A label such as O1 counts that element's sites, in the structure's order.", "Our list of phases has no other structure of this formula, so none was compared.", "r²SCAN+U puts Cu's and Ag's filled d levels too high, so such a compound's gap is typically 0.8 to 1.5 eV too narrow, and can close."], "caution": "Some of these results are doubtful; see the notes after them.", "structure": {"cell": {"a": 5.449, "b": 5.792, "c": 11.429}, "sites": [["Cu", "4c", 0.25, 0.25, 0.25], ["Zn", "4e", 0, 0.25, 0.6459], ["Au", "4a", 0, 0, 0], ["O", "8h", 0, 0.0378, 0.2638], ["O", "8i", 0.2422, 0.25, 0.9716]], "relaxed_in": "r²SCAN+U (U = 3 eV on Cu)", "before_relaxation": {"source": "a calculated one from the Alexandria database", "space_group": "Imma", "cell": {"a": 5.517, "b": 5.835, "c": 11.974}, "sites": [["Cu", "4c", 0.25, 0.25, 0.25], ["Zn", "4e", 0, 0.25, 0.6478], ["Au", "4a", 0, 0, 0], ["O", "8h", 0, 0.0365, 0.2615], ["O", "8i", 0.2428, 0.25, 0.968]]}}, "values": {"formation_energy_eV_per_atom": -0.705, "energy_above_hull_meV_per_atom": 118, "band_gap_eV": 0.23, "gap_is_direct": false, "least_direct_gap_eV": 0.69, "density_g_per_cm3": 7.18, "volume_Å3_per_atom": 12.88, "magnetic_order": "none", "formation_energy_with_spin_orbit_eV_per_atom": -0.72, "band_gap_with_spin_orbit_eV": 0.16, "least_direct_gap_with_spin_orbit_eV": 0.64, "dimensions_of_bonding": 3, "is_polar": false, "nearest_neighbours_Å": {"Cu–O": 1.84, "Zn–O": 1.94, "Au–O": 1.99}, "neighbours": {"Cu": "4 O at 1.84 Å [CuO₄ square, angles 84 to 96°]", "Zn": "4 O (2 at 1.94 and 2 at 1.96 Å) [ZnO₄ tetrahedron, angles 93 to 117°]", "Au": "4 O at 1.99 Å [AuO₄ square, angles 83 to 97°]", "O1": "2 Cu at 1.84 Å and 1 Zn at 1.96 Å", "O2": "1 Zn at 1.94 Å and 2 Au at 1.99 Å"}, "shortest_distances_of_other_pairs_Å": {"Cu–Cu": 2.72, "Au–Au": 2.9, "Cu–Zn": 3.41, "Cu–Au": 3.48, "Zn–Au": 3.51, "Zn–Zn": 3.62}, "lowest_mixture_of_other_formulas": [{"formula": "ZnAu2O4", "space_group": "C2/m", "share_of_atoms": 0.5, "formation_energy_eV_per_atom": -0.693, "structure_is_from": "our own calculations"}, {"formula": "CuO", "space_group": "C2/c", "share_of_atoms": 0.286, "formation_energy_eV_per_atom": -0.813, "structure_is_from": "the Materials Project"}, {"formula": "ZnO", "space_group": "P6_3mc", "share_of_atoms": 0.143, "formation_energy_eV_per_atom": -1.71, "structure_is_from": "the Materials Project"}, {"formula": "O2", "share_of_atoms": 0.071}], "energy_above_that_mixture_meV_per_atom": 118}, "notes_on_the_results": {"notes": ["With a gap as narrow as this crystal's, r²SCAN+U can put the wrong valley lowest, as it does in Ge.", "Through its 4 O, Cu shares edges with 2 Cu, and corners with 4 Zn. Through its 4 O, Zn shares corners with 4 Cu and 4 Au. Through its 4 O, Au shares edges with 2 Au, and corners with 4 Zn.", "The formation energy is relative to Cu's fitted energy, hcp Zn, fcc Au and O₂'s fitted energy.", "No lower state came from starting with parallel or opposed spins.", "Occupations of the d shells' natural orbitals, out of 1 for each spin, with U = 3 eV on Cu: Cu, 1.00 × 2, 0.99, 0.98, 0.62 in both spins.", "The band gap is indirect, from the zone-boundary point k = (0.5, 0, 0.5) to a point near k = (0.39, 0.5, 0.5). The least direct gap lies at a point near k = (0.39, 0.34, 0.58). Here k is in the reciprocal axes of the conventional cell."]}, "run_times": {"relaxation_and_ground_state": ["The learned potential PET-MAD, first guess at the structure, which DFT may not use (14 atoms): 15 s on 4 vCPUs (AMD EPYC).", "Our DFT code, r²SCAN+U single point, 7 runs (14 atoms): from 8 s (75 k-points, light settings) to 25 s (256 k-points) on 4 vCPUs (Intel Xeon), summing to 1.7 min.", "Our DFT code, r²SCAN+U relaxation (14 atoms, 120 k-points, 7 steps): 6 s on 16 vCPUs (AMD EPYC).", "Our DFT code, r²SCAN+U single point with band energies (14 atoms, 240 k-points, bands at 116 k-points): 10 s on 16 vCPUs (Intel Xeon).", "Our DFT code, r²SCAN+U single point with band energies, 2 runs (14 atoms, 240 k-points): 25 s (bands at 28 k-points) and 25 s (bands at 15 k-points) on 4 vCPUs (Intel Xeon).", "Our DFT code, r²SCAN+U+SOC single point with band energies (14 atoms, 75 k-points, bands at 12 k-points): 14 s on 16 vCPUs (Intel Xeon).", "Together these used 19 vCPU-minutes."]}}